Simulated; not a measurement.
{"series": "The ions of M(SiH3)(OMe)3, in the gas", "what_changes": "the central atom, M", "about": "These values are gathered from the members' own records, and the series may have further members that aren't given here. A pair of members is compared in the methods that have both. The methods disagree on it if two put it in opposite orders, each by more than any stated margin, and it's otherwise too close to tell if one is within that margin. Signs are counted likewise. A percentage is null where the mean size is within the margin. Agreement between methods doesn't show that they're right.", "quantities": [{"quantity": "the vertical ionisation energy, in eV", "methods_and_checks": ["Single points in PySCF, in a triple-zeta basis with diffuse functions (quadruple zeta for CCSD(T)), on ωB97X-D3(BJ) structures, with a shared spin–orbit shift and, unless the value is vertical, zero-point energy. A member may never have been made. The check that follows covers only the members that are marked as within it. On 24 measured vertical ionisation energies of transition metals' compounds (d⁰ and d¹⁰ halides and oxides, metallocenes and two carbonyls), ωB97M-V is off by a mean of 0.22 eV (2.3%), which passes the limit of 5% that was set beforehand, as do its trends."], "members": [{"member": "Ti(SiH3)(OMe)3", "ωB97M-V": 8.58, "PBE0-D3(BJ)": 8.33, "r²SCAN-D4": 8.16, "B2GP-PLYP-D3(BJ)": 8.31}, {"member": "Zr(SiH3)(OMe)3", "ωB97M-V": 8.5, "PBE0-D3(BJ)": 8.27, "r²SCAN-D4": 8.12, "B2GP-PLYP-D3(BJ)": 8.28}, {"member": "Hf(SiH3)(OMe)3", "ωB97M-V": 8.74, "PBE0-D3(BJ)": 8.51, "r²SCAN-D4": 8.38, "B2GP-PLYP-D3(BJ)": 8.51}], "agreement": {"margin": 0.05, "all methods": {"on_each_member's_sign": {"agree": 3, "disagree": 0}, "on_each_pair's_order": {"agree": 2, "disagree": 0, "too_close_to_tell": 1}}, "PBE0-D3(BJ) against ωB97M-V": {"on_each_member's_sign": {"agree": 3, "disagree": 0}, "on_each_pair's_order": {"agree": 3, "disagree": 0}, "mean_difference": -0.237, "mean_absolute_difference_as_percent_of_the_mean_size": 2.7, "mean_absolute_difference_in_changes_between_members_as_percent_of_their_mean_size": 8.3}, "r²SCAN-D4 against ωB97M-V": {"on_each_member's_sign": {"agree": 3, "disagree": 0}, "on_each_pair's_order": {"agree": 2, "disagree": 0, "too_close_to_tell": 1}, "mean_difference": -0.387, "mean_absolute_difference_as_percent_of_the_mean_size": 4.5, "mean_absolute_difference_in_changes_between_members_as_percent_of_their_mean_size": 25.0}, "B2GP-PLYP-D3(BJ) against ωB97M-V": {"on_each_member's_sign": {"agree": 3, "disagree": 0}, "on_each_pair's_order": {"agree": 2, "disagree": 0, "too_close_to_tell": 1}, "mean_difference": -0.24, "mean_absolute_difference_as_percent_of_the_mean_size": 2.8, "mean_absolute_difference_in_changes_between_members_as_percent_of_their_mean_size": 20.8}}}, {"quantity": "the adiabatic ionisation energy, in eV", "methods_and_checks": ["Single points in PySCF, in a triple-zeta basis with diffuse functions (quadruple zeta for CCSD(T)), on ωB97X-D3(BJ) structures, with a shared spin–orbit shift and, unless the value is vertical, zero-point energy. A member may never have been made. Each ion has the lowest form that any start reached. Other isomers weren't searched for, and may lie lower. The check that follows covers only the members that are marked as within it. On 23 measured adiabatic ionisation energies of transition metals' compounds (small oxides, carbonyls, Cp compounds and three monofluorides), ωB97M-V is off by a mean of 0.22 eV (2.9%), which passes the limit of 5% that was set beforehand, as do its trends."], "members": [{"member": "Ti(SiH3)(OMe)3", "note": "Ti(SiH3)(OMe)3⁺ has 1 new Si–O contact at a bonding distance (1.73 Å). So this value isn't comparable with an intact ion's.", "ωB97M-V": 6.14, "PBE0-D3(BJ)": 6.36, "r²SCAN-D4": 6.53, "B2GP-PLYP-D3(BJ)": 6.3}, {"member": "Zr(SiH3)(OMe)3", "ωB97M-V": 7.77, "PBE0-D3(BJ)": 7.58, "r²SCAN-D4": 7.48, "B2GP-PLYP-D3(BJ)": 7.56}, {"member": "Hf(SiH3)(OMe)3", "ωB97M-V": 7.99, "PBE0-D3(BJ)": 7.79, "r²SCAN-D4": 7.7, "B2GP-PLYP-D3(BJ)": 7.76}], "agreement": {"margin": 0.05, "all methods": {"on_each_member's_sign": {"agree": 3, "disagree": 0}, "on_each_pair's_order": {"agree": 3, "disagree": 0}}, "PBE0-D3(BJ) against ωB97M-V": {"on_each_member's_sign": {"agree": 3, "disagree": 0}, "on_each_pair's_order": {"agree": 3, "disagree": 0}, "mean_difference": -0.0567, "mean_absolute_difference_as_percent_of_the_mean_size": 2.8, "mean_absolute_difference_in_changes_between_members_as_percent_of_their_mean_size": 22.7}, "r²SCAN-D4 against ωB97M-V": {"on_each_member's_sign": {"agree": 3, "disagree": 0}, "on_each_pair's_order": {"agree": 3, "disagree": 0}, "mean_difference": -0.0633, "mean_absolute_difference_as_percent_of_the_mean_size": 4.4, "mean_absolute_difference_in_changes_between_members_as_percent_of_their_mean_size": 36.8}, "B2GP-PLYP-D3(BJ) against ωB97M-V": {"on_each_member's_sign": {"agree": 3, "disagree": 0}, "on_each_pair's_order": {"agree": 3, "disagree": 0}, "mean_difference": -0.0933, "mean_absolute_difference_as_percent_of_the_mean_size": 2.7, "mean_absolute_difference_in_changes_between_members_as_percent_of_their_mean_size": 21.1}}}, {"quantity": "the adiabatic electron affinity, in eV", "methods_and_checks": ["Single points in PySCF, in a triple-zeta basis with diffuse functions (quadruple zeta for CCSD(T)), on ωB97X-D3(BJ) structures, with a shared spin–orbit shift and, unless the value is vertical, zero-point energy. A member may never have been made. Each ion has the lowest form that any start reached. Other isomers weren't searched for, and may lie lower. The check that follows covers only the members that are marked as within it. On 36 measured adiabatic electron affinities of transition metals' compounds (mostly oxides and carbonyls, with only two halides), ωB97M-V is off by a mean of 0.20 eV (9.8%), which passes the limit of 12% that was set beforehand, as do its trends."], "members": [{"member": "Ti(SiH3)(OMe)3", "ωB97M-V": 1.02, "PBE0-D3(BJ)": 0.87, "r²SCAN-D4": 0.65, "B2GP-PLYP-D3(BJ)": 0.61}, {"member": "Zr(SiH3)(OMe)3", "ωB97M-V": 0.11, "PBE0-D3(BJ)": 0.12, "r²SCAN-D4": 0.19, "B2GP-PLYP-D3(BJ)": -0.05}, {"member": "Hf(SiH3)(OMe)3", "note": "In ωB97M-V the anion lies above the neutral and a free electron, so it's at best metastable.", "ωB97M-V": -0.21, "PBE0-D3(BJ)": -0.16, "r²SCAN-D4": -0.11, "B2GP-PLYP-D3(BJ)": -0.31}], "agreement": {"margin": 0.05, "all methods": {"on_each_member's_sign": {"agree": 2, "disagree": 0, "too_close_to_tell": 1}, "on_each_pair's_order": {"agree": 3, "disagree": 0}}, "PBE0-D3(BJ) against ωB97M-V": {"on_each_member's_sign": {"agree": 3, "disagree": 0}, "on_each_pair's_order": {"agree": 3, "disagree": 0}, "mean_difference": -0.03, "mean_absolute_difference_as_percent_of_the_mean_size": 15.7, "mean_absolute_difference_in_changes_between_members_as_percent_of_their_mean_size": 16.3}, "r²SCAN-D4 against ωB97M-V": {"on_each_member's_sign": {"agree": 3, "disagree": 0}, "on_each_pair's_order": {"agree": 3, "disagree": 0}, "mean_difference": -0.0633, "mean_absolute_difference_as_percent_of_the_mean_size": 41.0, "mean_absolute_difference_in_changes_between_members_as_percent_of_their_mean_size": 38.2}, "B2GP-PLYP-D3(BJ) against ωB97M-V": {"on_each_member's_sign": {"agree": 2, "disagree": 0, "too_close_to_tell": 1}, "on_each_pair's_order": {"agree": 3, "disagree": 0}, "mean_difference": -0.223, "mean_absolute_difference_as_percent_of_the_mean_size": 50.0, "mean_absolute_difference_in_changes_between_members_as_percent_of_their_mean_size": 25.2}}}, {"quantity": "the peak of the total cross section for ionisation by electrons, in Å²", "methods_and_checks": ["The binary-encounter-Bethe (BEB) model, on PySCF's Hartree–Fock orbitals with its threshold moved to DFT's ionisation energy, or on G₀W₀'s levels from ωB97X-D3(BJ). Both have core potentials beyond Ne. On 1 measured peak cross section of a transition metal's compound, BEB on Hartree–Fock's levels is off by 0.30 Å² (2.0%), but that is too few to judge."], "members": [{"member": "Ti(SiH3)(OMe)3", "BEB on Hartree–Fock's levels": 20.1, "BEB on G₀W₀'s levels": 23.3}, {"member": "Zr(SiH3)(OMe)3", "BEB on Hartree–Fock's levels": 21.1, "BEB on G₀W₀'s levels": 24.4}, {"member": "Hf(SiH3)(OMe)3", "BEB on Hartree–Fock's levels": 20.9, "BEB on G₀W₀'s levels": 24.1}], "agreement": {"BEB on G₀W₀'s levels against BEB on Hartree–Fock's levels": {"on_each_member's_sign": {"agree": 3, "disagree": 0}, "on_each_pair's_order": {"agree": 3, "disagree": 0}, "mean_difference": 3.23, "mean_absolute_difference_as_percent_of_the_mean_size": 15.6, "mean_absolute_difference_in_changes_between_members_as_percent_of_their_mean_size": 10.0}}}, {"quantity": "the mean static electronic polarisability, in Å³", "methods_and_checks": ["ωB97M-V without its VV10 term, in PySCF, with all electrons in x2c-TZVPPall and diffuse functions. The polarisability is the electronic part alone, from the dipole in small static fields. The check that follows covers only the members that are marked as within it. On 16 measured polarisabilities (of hydrides, halides, three metallocenes and OsO4), ωB97M-V is off by a mean of 0.31 Å³ (3.6%), which passes the limit of 6% that was set beforehand, as do its trends."], "members": [{"member": "Ti(SiH3)(OMe)3", "ωB97M-V": 19.2}, {"member": "Zr(SiH3)(OMe)3", "ωB97M-V": 19.9}, {"member": "Hf(SiH3)(OMe)3", "ωB97M-V": 19.4}]}]}